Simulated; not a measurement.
{"formula": "Ce3AlVS7", "space_group": "P6_3", "property": "band gap and magnetic moments under pressure", "method": {"name": "r²SCAN, from cells of slightly less and more volume with the shape and atoms relaxed, at 0 K", "program": "dft", "known_error": "In our tests of r²SCAN on nine mostly stiff crystals without moments, the gap's dE/d ln V was on average 1.0 eV from the measured one and its dE/dP 7 meV per GPa, though a soft crystal's error per GPa can be many times that, and those tests say nothing of a magnet's slopes."}, "notes": ["The remaining notes are on the crystal's structure and ground state.", "r²SCAN leaves the 4f electron of trivalent Ce at the Fermi level, which can make an insulator a metal. A partly filled 4f shell has several states in r²SCAN, and a calculation can end in one that is up to 0.1 eV per atom above the lowest.", "r²SCAN can choose the wrong magnetic order, or give one to a crystal that really has none."], "caution": "Some of these results are doubtful; see the notes after them.", "structure": {"cell": {"a": 10.044, "c": 6.147}, "sites": [["Ce", "6c", 0.1476, 0.3757, 0], ["Al", "2b", "1/3", "2/3", 0.4222], ["V", "2a", 0, 0, 0.3179], ["S", "2b", "1/3", "2/3", 0.7843], ["S", "6c", 0.0928, 0.2293, 0.5703], ["S", "6c", 0.0981, 0.5768, 0.2774]], "relaxed_in": "r²SCAN", "starting_structure": "a calculated one from the Materials Project"}, "values": {"gap_slope_with_pressure_meV_per_GPa": -16.9, "gap_slope_with_log_volume_eV": 1.0, "least_direct_gap_slope_with_log_volume_eV": 0.42, "log_moment_slope_with_log_volume": 0.27, "hydrostatic_bulk_modulus_GPa": 58.8}, "ground_state": {"method": "r²SCAN", "program": "dft", "energy_above_hull_meV_per_atom": 0, "band_gap_eV": 0.94, "magnetic_order": "antiferromagnetic", "kind_of_order_is_decided_in_this_method": false}, "notes_on_the_results": {"notes": ["With 2% less and more volume (steps of 0.02 in ln V), and the shape and atoms relaxed, in the same magnetic order, the pressure changes by +1.22 and −1.13 GPa, which is a bulk modulus of 58.8 GPa. Each 1% of volume changes a by 0.28% and c by 0.44%.", "The r²SCAN gap changes by −17 meV when squeezed and by +23 meV when stretched, so dE/d ln V is 1.00 eV and dE/dP is −16.9 meV per GPa.", "The least direct gap changes by −6 meV when squeezed and by +11 meV when stretched, so its dE/d ln V is 0.42 eV and its dE/dP is −7.1 meV per GPa. The two sides differ, so that slope is rough.", "The integral of the spin density's size, which is 0.50 μB per atom, changes by −0.40% when squeezed and by +0.69% when stretched, so d ln m/d ln V is 0.27.", "Its elastic constants didn't settle whether the structure is mechanically stable, and these results are for it with its symmetry kept.", "A slope of under 1 eV in the volume is within the method's error, so even its sign is unsure.", "The remaining notes are on the crystal's structure and ground state.", "The magnetic order is undecided, since the lowest states are too close to rank with confidence.", "Beside the open 4f shell of trivalent Ce, the gap in r²SCAN usually opens at the 4f levels, and one of this size was typically a third of HSE06's in our tests."]}, "run_times": {"this_property": ["r²SCAN relaxation in a fixed cell, with its SCF unconverged, 7 runs (24 atoms, 72 k-points, spin-polarised): 3.9 to 4.5 min each on 16 vCPUs (AMD EPYC), summing to 29 min.", "r²SCAN relaxation in a fixed cell, 5 runs (24 atoms, 72 k-points, spin-polarised): from 16 min (6 steps) to 42 min (13 steps) on 32 vCPUs (AMD EPYC), summing to 2.0 h.", "r²SCAN relaxation in a fixed cell, 2 runs (24 atoms, 72 k-points, spin-polarised, 6 steps): 20 to 34 min each on 16 vCPUs (AMD EPYC).", "r²SCAN single point with band energies, 3 runs (24 atoms, 72 k-points, spin-polarised): from 7.1 min (bands at 28 k-points) to 15 min (bands at 42 k-points) on 16 vCPUs (AMD EPYC), summing to 31 min.", "Together these used 94 vCPU-hours."]}}